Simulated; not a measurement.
{"formula": "C4H5N3", "space_group": "Cmc2_1", "property": "effective masses", "method": {"name": "r²SCAN+rVV10 without spin–orbit coupling or phonons, as the bare bands' conductivity masses, averaged over each edge's carriers at 300 K", "program": "The DFT code and BoltzTraP2 26.3.1"}, "notes": ["A carrier's mass is the harmonic mean over directions.", "The distance to the next band is the least at one k-point, among the states within 0.1 eV of the edge.", "Values are capped at 50 mₑ. A heavier mass is only rough, and the interpolation's noise can make it far too light.", "Coordinates of k are in the reciprocal axes of the conventional cell.", "The remaining notes are on the crystal's structure and ground state.", "In a crystal of molecules, the gap in r²SCAN+rVV10 was typically 35 to 45% narrower than by G₀W₀ in our tests."], "caution": "Some of these results are doubtful; see the notes after them.", "structure": {"cell": {"a": 11.496, "b": 5.137, "c": 7.532}, "sites": [["C", "8b", 0.1073, 0.0787, 0], ["C", "8b", 0.1313, 0.2865, 0.1289], ["H", "4a", 0, 0.2875, 0.8375], ["H", "8b", 0.1064, 0.1077, 0.57], ["H", "8b", 0.1805, 0.075, 0.9073], ["N", "4a", 0, 0.1132, 0.9013], ["N", "8b", 0.1471, 0.4588, 0.2245]], "relaxed_in": "r²SCAN+rVV10", "starting_structure": "a measured one from the Crystallography Open Database"}, "values": {"electron_mass_mₑ": 2.5, "electron_masses_by_direction_mₑ": {"along a": 1.3, "along c": 3.3, "along b": 7.8}, "electron_density_of_states_mass_mₑ": 4.0, "effective_density_of_conduction_states_at_300_K_per_cm3": 2e+20, "conduction_bottom_at": "zone-boundary point k = (1, 0, 0)", "distance_to_the_next_conduction_band_eV": 0.29, "hole_mass_mₑ": 24, "hole_masses_by_direction_mₑ": {"along c": 12, "along b": 42, "along a": "over 50"}, "hole_density_of_states_mass_mₑ": 22, "effective_density_of_valence_states_at_300_K_per_cm3": 2.6e+21, "valence_top_at": "near k = (0.01, 0.22, 0)", "distance_to_the_next_valence_band_eV": 0.0}, "ground_state": {"method": "r²SCAN+rVV10", "program": "dft", "energy_above_hull_meV_per_atom": 293, "magnetic_order": "none"}, "notes_on_the_results": {"notes": ["Holes, whose edge lies at a point near k = (0.01, 0.22, 0): 12.3 mₑ along c, 41.7 along b and 53 along a, with a harmonic mean of 24.2. Their density-of-states mass, with all bands and valleys, is 22.2 mₑ. At the edge's own wavevector, the next band lies 0.13 eV lower. Among the states within 0.1 eV of the edge, that vertical distance falls to zero.", "The remaining notes are on the crystal's structure and ground state.", "Its volume ends 10% smaller than in the measured structure from which it began. The calculation leaves out thermal and zero-point expansion.", "The crystal's relaxation began in space group P2_1 with 24 atoms in the primitive cell, and ended within 0.03 Å of the higher symmetry of space group Cmc2_1.", "Another structure of this formula, a measured one (COD 2207775) in space group C2/c, made of separate C₄H₅N₃ molecules whose atoms are bonded differently, lies 114 meV per atom below the crystal."], "on_the_method": {"known_error": "We have no test on crystals of molecules or on bands as narrow as its holes', whose masses depend strongly on the functional, and whose real carriers often hop as small polarons."}}, "run_times": {"this_property": ["r²SCAN+rVV10 single point with band energies, 5 runs (24 atoms, 48 k-points): from 12 s (bands at 86 k-points) to 22 s (bands at 320 k-points) on 16 vCPUs (Intel Xeon), summing to 86 s.", "r²SCAN+rVV10 single point with band energies (24 atoms, 48 k-points, bands at 2 k-points): 19 s on 4 vCPUs (Intel Xeon).", "BoltzTraP2, band interpolation and Boltzmann transport (24 atoms, 4 bands, 598 irreducible k-points): 7 s on 4 vCPUs (Intel Xeon).", "Together these used 25 vCPU-minutes."]}}